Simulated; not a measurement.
{"formula": "CsAgCl2", "space_group": "Cmcm", "property": "point defect", "of": {"defect": "F on Cl's site", "site": ["Cl", "4c", 0, 0.724, 0.25]}, "method": {"name": "r²SCAN+rVV10 supercell at one k-point, searched from several starting structures in PBEsol, corrected for its size, and set against HSE06's band edges", "program": "VASP 6.6.1, with our DFT code for the band edges and the permittivity, and pydefect 0.10.1 for the correction", "known_error": "This sort of defect wasn't checked systematically, but donors' levels deeper than 0.1 eV were 0.4 eV from measured ones on average, and anion vacancies' 0.6 eV, and localised holes were up to 0.8 eV too deep; formation energies were 0.5 eV off for Schottky and Frenkel pairs, nearly all in halides, and a like calculation of neutral oxygen vacancies was 0.8 eV off."}, "notes": ["Charges from +2 to −2 were calculated, in a supercell of 48 atoms whose images lie 11.2 Å apart. There, at one mean-value k-point, away from Γ, VASP relaxed 20 defect structures with PBEsol, and then, with r²SCAN+rVV10, the best at each charge that the defect held. A relaxation stops, often at its first step in the second functional, once it is predicted to gain under 4 meV more in the first or 8 meV in the second, and that gain is counted. One that runs out of steps may have up to 50 meV left. The size correction (after Kumagai and Oba) uses a static permittivity of 6.0 to 9.3 by axis. Of two sites it is on the one that is lowest at a charge of 0, by 0.12 eV in PBEsol. Its other charges were started only there, and on another site its levels may differ.", "The remaining notes are on the crystal's structure and ground state.", "r²SCAN+rVV10 puts Cu's and Ag's filled d levels too high, so such a compound's gap is typically 1 to 2 eV too narrow, and can close."], "values": {"host_band_gap_eV": 3.79, "stable_charges": [1, 0, -2], "transition_levels": [{"charges": "+1/0", "above_valence_band_eV": 0.69, "below_conduction_band_eV": 3.1, "kind": "hole localised at the defect"}, {"charges": "0/-2", "above_valence_band_eV": 3.01, "below_conduction_band_eV": 0.78}], "formation_energy_with_fermi_level_at_valence_band_top_eV": {"+1": -0.54, "0": 0.15, "-1": 3.35, "-2": 6.17}, "formation_energy_with_fermi_level_in_mid_gap_eV": 0.15, "growth_for_these_energies": {"favours_the_defect": "most", "chemical_potentials_from_elements_at_0_K_eV": {"F": -2.4, "Cl": -1.27}, "in_equilibrium_with": ["solid Ag₂F from the Materials Project", "solid CsF from the Materials Project", "solid Cs₂AgF₄ from the Materials Project"]}, "unpaired_electrons": {"+1": 1, "0": 0, "-2": 0}, "capture_of_a_carrier": {"charge_before": -2, "captures": "hole", "zero_phonon_line_eV": 2.82, "relaxation_energy_eV": 1.4, "mean_phonon_energy_meV": 11, "huang_rhys_factor": 129.4, "classical_barrier_to_nonradiative_capture_eV": 0.36, "emission_peak_if_radiative_eV": 1.42, "emission_width_at_300_K_eV": 0.64}}, "structure": {"cell": {"a": 4.348, "b": 19.109, "c": 5.576}, "sites": [["Cs", "4c", 0, 0.0838, 0.25], ["Ag", "4c", 0, 0.3007, 0.25], ["Cl", "4c", 0, 0.4325, 0.25], ["Cl", "4c", 0, 0.724, 0.25]], "relaxed_in": "r²SCAN+rVV10", "starting_structure": "a measured one from the Crystallography Open Database"}, "ground_state": {"method": "r²SCAN+rVV10", "program": "our DFT code", "energy_above_hull_meV_per_atom": 0, "magnetic_order": "none"}, "notes_on_the_results": {"notes": ["Aligned by the mean electrostatic potential, HSE06's valence-band top lies 0.69 eV below r²SCAN+rVV10's, and its conduction-band bottom 0.34 eV above r²SCAN+rVV10's, whose gap is 2.77 eV with the supercell's settings. Unless it is said below, a deep level stays put while those edges move, so its depth changes by that edge's shift.", "At the level (+1/0) the hole is localised on a single Ag (one with 4 Cl and 1 F neighbours). Its energy is taken from the orbital that it empties, in the distorted cell with that orbital filled, since r²SCAN would spread it out, and moves with the valence-band top from r²SCAN to HSE06. The level (0/−2) takes more than one electron at once (negative U), and there the charge −1 lies 0.19 eV higher.", "At a charge of 0, it has 4 Ag at 2.45 to 2.72 Å and 2 Cs at 3.02 Å, where Cl had 4 Ag at 2.62 to 2.83 Å and 2 Cs at 3.45 Å, and lies 0.3 Å off the site. At a charge of −2, it has 1 Ag at 2.17 Å and 2 Cs at 2.57 to 2.66 Å, where Cl had 4 Ag at 2.62 to 2.83 Å and 2 Cs at 3.45 Å (of which 3 Ag are now 3.15 to 4.28 Å away), and lies 2.3 Å off the site, and one Ag atom has moved 1.7 Å towards the defect's site. At a charge of +1 the defect has the localised hole. 63% of its orbital is on one Ag, with 24% in all on three Cl and 8% on one F nearby. The Ag's bond to F, of 2.45 Å, shortens by 0.35 Å, and its 4 bonds to Cl, of 2.58 to 2.80 Å, change by between −0.19 and +0.08 Å. The Ag moves 0.20 Å relative to those neighbours.", "At a charge of −2 the defect can capture a hole from the valence-band top, which frees 2.82 eV. The atoms then move, by 18.2 amu^½ Å in mass-weighted distance, and give 1.40 eV to phonons, so the emission peaks at 1.42 eV. Of that relaxation, 0.25 eV is the correction for the cell's size, mostly for the ions' polarisation beyond it. The motion and its forces are only those within the cell. By the forces that set off that motion, the phonons' mean energy is 11 meV, and so the Huang–Rhys factor is 129. That makes the band 0.29 eV wide at half its height in the cold, and 0.64 eV at 300 K. The two states' parabolas cross 0.36 eV up, which is the classical barrier to capture without light. Any error in HSE06's gap passes into these energies. This capture is at the level (−1/−2), 2.82 eV above the valence-band top and 0.97 eV below the conduction-band bottom. That isn't among the levels above, since the state at a charge of −1 misses being stable by 0.19 eV where it comes nearest. In that state, with one unpaired electron and 67% of the atoms' spin on four Ag and one F, it has 2 Ag at 2.32 Å and 2 Cs at 2.69 Å, where Cl had 4 Ag at 2.62 to 2.83 Å and 2 Cs at 3.45 Å (of which 2 Ag are now 3.00 to 3.04 Å away), and lies 1.4 Å off the site, and 4 Ag atoms have moved 0.7 to 0.8 Å towards the defect's site. Stiff modes rule the phonons' mean energy, so the Huang–Rhys factor is a lower bound. The hole is taken from its band's edge, though by this method it first traps itself in this crystal, by 0.44 eV, which would lower the zero-phonon line by as much. In our tests in GaN, this method's emission peaks were 0.15 to 0.9 eV too low.", "By this method a hole also traps itself in the perfect crystal, by 0.44 eV, so no more than the rest of its depth binds it to the defect.", "Cl₂ and F₂ are taken as no richer than at 1000 K and 1 bar, and all else is at 0 K. With the Fermi level less than 0.54 eV above the valence-band top, or less than 0.70 eV below the conduction-band bottom, its energy is below zero, so it would form until it had pushed the Fermi level back.", "At a charge of −2 it has moved so far that it is really an interstitial beside a vacancy. An electron that might trap itself beside it wasn't sought. Only the nearest neighbours are listed, so longer bonds may be left out. HSE06 often makes so wide a gap too narrow, by a few tenths of an eV or, in the widest, by over 2 eV, so levels may lie further from one edge or both than is given, and one just inside the true gap may be missed. The edges' error also passes into the formation energies of charged states, and of those with a shallow or localised carrier."]}, "run_times": {"this_property": ["Our DFT code, r²SCAN single point, 2 runs (8 atoms): 7 s (40 k-points) and 11 s (160 k-points) on 4 vCPUs (AMD EPYC).", "Our DFT code, r²SCAN single point with band energies, 4 runs (8 atoms, 40 k-points): from 6 s (bands at 10 k-points) to 14 s (bands at 76 k-points) on 4 vCPUs (AMD EPYC), summing to 37 s.", "Our DFT code, HSE06 single point with band energies (8 atoms, 48 k-points, bands at 1 k-point): 39 s on 16 vCPUs (Intel Xeon).", "Our DFT code, r²SCAN single point with band energies (8 atoms, 100 k-points, bands at 4 k-points): 12 s on 4 vCPUs (Intel Xeon).", "Our DFT code, r²SCAN DFPT Γ-point phonons, permittivity and Born charges with their ground state (8 atoms, 40 k-points, further k-points of its own for the field's response): 38 s on 16 vCPUs (Intel Xeon).", "pydefect, finite-size charge corrections, 24 runs: 2 to 5 s each on 4 vCPUs (AMD EPYC), summing to 67 s.", "Its runs, timed or not, include those on the perfect crystal, and any on an element, but not those behind its hull of competing phases."]}}